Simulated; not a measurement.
{"formula": "SrTe2F10", "space_group": "C2/c", "property": "point defect", "of": {"defect": "Sb on Te's site"}, "method": {"name": "HSE06 supercell at one k-point, with the atoms held where r²SCAN+rVV10 left them after a search in PBEsol, and corrected for its size", "program": "VASP 6.6.1, with our DFT code for the band gap and the permittivities, and pydefect 0.10.1 for the correction"}, "notes": ["Charges from +1 to −1 were calculated, in a supercell of 78 atoms whose images lie 9.8 Å apart. There, at one mean-value k-point, away from Γ, VASP relaxed nine defect structures with PBEsol, and then, with r²SCAN+rVV10, the best at each charge that the defect held. A relaxation stops, often at its first step in the second functional, once it is predicted to gain under 4 meV more in the first or 8 meV in the second, and that gain is counted. One that runs out of steps may have up to 50 meV left. The size correction (after Kumagai and Oba) uses a static permittivity of 7.6 to 13.2 by axis.", "Only the nearest neighbours are listed, so longer bonds may be left out.", "The remaining notes are on the crystal's structure and ground state.", "The gap of a halide in r²SCAN+rVV10 is typically 25 to 35% too narrow, by our tests."], "caution": "Some of these results are doubtful; see the notes after them.", "values": {"host_band_gap_eV": 6.56, "stable_charges": [1, -1], "transition_levels": [{"charges": "+1/-1", "above_valence_band_eV": 3.05, "below_conduction_band_eV": 3.51}]}, "structure": {"cell": {"a": 16.938, "b": 4.642, "c": 9.758, "beta": 110.91}, "sites": [["Sr", "4e", 0, 0.0509, 0.25], ["Te", "8f", 0.1578, 0.4648, 0.5598], ["F", "8f", 0.0587, 0.251, 0.5502], ["F", "8f", 0.0692, 0.4181, 0.8636], ["F", "8f", 0.1055, 0.2657, 0.1567], ["F", "8f", 0.1653, 0.1006, 0.4532], ["F", "8f", 0.2019, 0.2629, 0.7459]], "relaxed_in": "r²SCAN+rVV10", "starting_structure": "a calculated one from the Open Quantum Materials Database"}, "ground_state": {"method": "r²SCAN+rVV10", "program": "our DFT code", "energy_above_hull_meV_per_atom": 0, "magnetic_order": "none"}, "notes_on_the_results": {"notes": ["VASP then ran HSE06 on three of the defect's structures and on the perfect cell, with the atoms held. Those are the states that were stable in r²SCAN or might become so, and the hybrid hasn't tested any other charge. The valence-band top is the perfect cell's highest level, moved by r²SCAN's step from its k-point to the true top, and the gap of 6.6 eV is HSE06's by our DFT code. These values leave out spin–orbit coupling, which narrows the ground state's gap by 0.10 eV.", "As the Fermi level rises through the gap, the defect's charge goes from +1 to −1. (+1/−1) lies 3.05 eV above the valence-band top and 3.51 eV below the conduction-band bottom. It takes more than one electron at once (negative U), and there the charge 0 lies 0.67 eV higher.", "Counting from the valence-band top, the study from r²SCAN+rVV10's energies, in the same gap, has (+1/−1) at 2.91 eV.", "At a charge of −1, it has 5 F at 2.02 to 2.18 Å, where Te had 5 F at 1.92 to 2.04 Å. At a charge of +1, it has 6 F at 1.88 to 1.92 Å, where Te had 5 F at 1.92 to 2.04 Å, and lies 0.3 Å off the site, and one F atom has moved 1.5 Å towards the defect's site.", "HSE06 often makes so wide a gap too narrow, by a few tenths of an eV or, in the widest, by over 2 eV, so levels may lie further from one edge or both than is given, and one just inside the true gap may be missed."], "on_the_method": {"known_error": "Twenty donors' levels were 0.13 eV from measured ones on average, but the eight deeper than 0.1 eV were 0.3 off and the worst 1.2."}}, "run_times": {"this_property": ["Our DFT code, r²SCAN single point (26 atoms, 36 k-points): 19 s on 4 vCPUs (AMD EPYC).", "Our DFT code, r²SCAN single point (26 atoms, 108 k-points): 11 s on 16 vCPUs (AMD EPYC).", "Our DFT code, r²SCAN single point with band energies, 3 runs (26 atoms, 36 k-points): from 8 s (bands at 15 k-points) to 17 s (bands at 33 k-points) on 16 vCPUs (AMD EPYC), summing to 38 s.", "Our DFT code, HSE06 single point with band energies (26 atoms, 16 k-points, bands at 4 k-points): 89 s on 16 vCPUs (AMD EPYC).", "Our DFT code, r²SCAN single point with band energies (26 atoms, 60 k-points, bands at 4 k-points): 8 s on 16 vCPUs (AMD EPYC).", "Our DFT code, r²SCAN DFPT Γ-point phonons, permittivity and Born charges with their ground state (26 atoms, 36 k-points, further k-points of its own for the field's response): 61 s on 16 vCPUs (AMD EPYC).", "pydefect, finite-size charge corrections, 11 runs: 2 to 3 s each on 4 vCPUs, summing to 27 s.", "Its runs, timed or not, include those on the perfect crystal, and the semilocal search for the defect's structures."]}}